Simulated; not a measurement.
{"material": "amorphous As₂₆Se₆₉S₅", "nominal_atomic_percent": {"As": 26.0, "S": 5.0, "Se": 69.0}, "how_its_cells_were_made": "A learned potential (a NEP) cooled 6 melts of about 100 atoms (starting temperature 1200 K) at 0.7 K/ps, under 0.3 GPa, and another, PET-MAD, annealed them. VASP, in r²SCAN+rVV10 without spin, then relaxed each glass's atoms and volume at 0 K. The melts were cooled under a load, which was chosen to bring six trial glasses near their measured densities. So fast a quench leaves more disorder than a real glass has, and the composition may really crystallise or unmix.", "cell": "Number 1 of 6. One cell's values scatter about the glass's.", "atoms_in_the_cell": {"As": 26, "S": 5, "Se": 69}, "structure": {"method": "A learned potential's quench, last relaxed in r²SCAN+rVV10 by our DFT code.", "cubic_cell_side_angstrom": 14.315, "positions_angstrom": {"As": [[5.61, 8.58, 7.84], [10.28, 1.15, 7.21], [2.16, 8.0, 14.09], [4.41, 5.13, 7.48], [1.2, 2.84, 6.41], [6.4, 6.06, 10.3], [9.42, 5.21, 3.77], [11.05, 12.16, 12.6], [0.86, 6.4, 11.45], [10.02, 8.6, 2.65], [10.16, 11.63, 8.2], [3.57, 11.69, 12.24], [11.8, 1.15, 11.26], [12.85, 13.11, 6.69], [10.16, 3.57, 9.07], [2.1, 9.75, 3.69], [5.57, 12.16, 4.44], [13.1, 6.0, 8.38], [1.04, 1.25, 12.87], [3.72, 6.78, 4.14], [1.28, 5.83, 7.92], [5.79, 0.08, 11.96], [6.06, 0.62, 2.06], [13.45, 9.62, 7.73], [12.54, 6.25, 2.44], [5.41, 8.88, 0.07]], "S": [[12.06, 12.72, 8.78], [4.19, 13.54, 13.37], [9.72, 10.53, 4.06], [3.94, 13.69, 4.9], [8.68, 2.62, 0.58]], "Se": [[9.9, 4.67, 12.41], [0.28, 13.8, 0.05], [0.06, 6.86, 13.7], [8.71, 11.51, 12.62], [5.85, 2.32, 12.86], [13.65, 0.1, 3.56], [12.01, 12.34, 1.77], [10.67, 13.63, 5.67], [13.27, 7.44, 10.29], [9.46, 0.58, 0.67], [4.22, 3.45, 11.55], [2.59, 4.08, 13.07], [10.09, 5.98, 9.03], [3.16, 10.75, 1.71], [13.11, 2.37, 6.4], [5.93, 3.4, 8.29], [1.22, 14.25, 2.17], [6.4, 11.95, 6.71], [10.34, 9.78, 9.81], [12.37, 8.55, 3.2], [6.06, 6.64, 6.46], [8.79, 7.45, 4.38], [5.48, 10.21, 12.33], [7.28, 7.48, 13.65], [5.82, 5.92, 12.67], [8.8, 3.14, 11.0], [6.84, 10.32, 1.43], [8.66, 12.89, 9.64], [11.71, 5.17, 4.51], [4.29, 0.32, 10.05], [8.8, 10.01, 0.2], [7.37, 9.83, 6.69], [10.58, 6.28, 1.14], [7.33, 13.88, 0.33], [13.97, 3.12, 13.38], [4.04, 5.1, 0.93], [9.83, 12.19, 2.67], [8.16, 0.39, 8.21], [14.02, 0.18, 11.14], [2.44, 8.2, 11.65], [12.39, 3.07, 9.91], [12.01, 10.79, 14.3], [0.95, 5.12, 5.63], [12.81, 10.88, 5.74], [8.45, 4.31, 5.87], [2.48, 4.33, 2.53], [9.16, 2.13, 5.31], [9.28, 6.57, 11.22], [1.35, 10.23, 0.33], [5.04, 1.85, 6.74], [1.72, 12.57, 7.62], [13.02, 2.35, 4.04], [1.52, 3.52, 8.7], [11.91, 2.02, 13.51], [12.05, 10.4, 11.23], [2.08, 12.58, 5.3], [3.38, 2.37, 3.47], [4.14, 9.11, 4.79], [2.59, 10.51, 8.4], [4.56, 12.3, 10.03], [4.05, 6.36, 9.5], [5.41, 6.55, 2.46], [1.69, 7.5, 2.91], [1.36, 8.99, 7.04], [7.07, 14.0, 4.04], [5.29, 3.14, 4.73], [7.36, 2.7, 2.36], [7.09, 8.28, 9.75], [12.56, 7.64, 6.68]]}}, "density": {"method": "The volume that VASP's r²SCAN+rVV10 gave after the learned potential's quench.", "known_error": "It was about 4% under the measured density in 32 chalcogenide glasses and films.", "g_per_cm3": 4.28}, "thermal_conductivity": {"method": "Calculated by the harmonic theory of Allen and Feldman, in r²SCAN+rVV10 without spin, by our plane-wave PAW DFT code. That relaxed the cell's atoms again at its volume, to 0.003 eV/Å, and found its force constants by perturbation theory, at 300 eV and Γ. They were interpolated to 4×4×4 wavevectors. The long-ranged forces of the Born charges are left out in this cell, where the filled and empty levels at that k-point, which may be a defect's, lie within 0.5 eV, and the levels there are smeared by 0.05 eV. A mode's diffusivity sums its couplings to the others by the heat flux, and we gave that sum's delta function a Gaussian's standard deviation of 0.38 meV, which is four spacings of the lower half of the modes. The modes have Bose–Einstein statistics, and the structure is frozen at every temperature. Anharmonicity, the long free paths of sound waves, any electrons' heat and a film's interfaces are left out.", "known_error": "It usually reads low, and it failed its check on changes. For about 35 chalcogenide glasses and films at room temperature, it gave a median of about 0.75 of the measured value, and 0.6 to 1.15 for eight in ten. Most bulk selenides read about 0.7, as did Ge₂Sb₂Te₅, the best-measured film, while one laboratory's films and two Te-rich glasses mostly read high. It followed the changes among bulk Ge–Ga–Se glasses, but among like tellurides it did worse than assuming none. Other temperatures are unchecked, and many such glasses soften or crystallise below 600 K.", "at_300_k_w_per_m_k": 0.141, "along_x_y_and_z_at_300_k_w_per_m_k": [0.109, 0.163, 0.15], "by_temperature_w_per_m_k": {"100 K": 0.128, "150 K": 0.135, "200 K": 0.138, "250 K": 0.14, "300 K": 0.141, "400 K": 0.142, "500 K": 0.142, "600 K": 0.142}}, "run_times": ["r²SCAN+rVV10 relaxation, perturbation theory and Allen–Feldman sums in our DFT code (100 atoms): 1,074 s on 16 vCPUs (AMD EPYC)."]}